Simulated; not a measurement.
{"formula": "Li3WO4", "space_group": "P-1", "property": "refractive index and optical absorption", "method": {"name": "r²SCAN+U by independent particles, moved to HSE06's gap, without excitons, local fields, phonons or spin–orbit coupling", "program": "dft", "known_error": "In our tests on 54 crystals with direct gaps over 1.2 eV, it missed the refractive index measured below the gap by 3% on average, while Abbe numbers were about a quarter too high, and absorption near the edge was often only half the measured."}, "notes": ["If p, d or f levels of W form a band edge, spin–orbit coupling mixes them, which can brighten a weak or forbidden transition, though not one that parity forbids, and can shrink the spread between polarisations.", "The onsets share the error of HSE06's gap. In our tests on 150 semiconductors to which it gave 1 to 4 eV, HSE06 missed the measured gap by 0.3 eV on average, and was up to about 1 eV too narrow in ionic ones.", "Coordinates of k are in the reciprocal axes of the conventional cell.", "The remaining notes are on the crystal's structure and ground state.", "A U works against bonds between atoms of Mo or W, and favours moments in their place. There are such bonds in this crystal, whose energy above the hull may therefore be much too high, unless the competing phases have them too.", "In our tests on oxides, the gap in r²SCAN with a U missed measured ones by 0.5 eV on average, and was about as often too wide as too narrow."], "caution": "The crystal's structure or ground state is in some doubt; see the notes after the results.", "structure": {"cell": {"a": 5.041, "b": 5.267, "c": 5.822, "alpha": 88.75, "beta": 88.81, "gamma": 68.76}, "sites": [["Li", "2i", 0.2303, 0.4888, 0.1087], ["Li", "2i", 0.2308, 0.0077, 0.8928], ["Li", "2i", 0.2563, 0.0249, 0.361], ["W", "2i", 0.2753, 0.511, 0.6279], ["O", "2i", 0.0096, 0.7049, 0.3848], ["O", "2i", 0.0222, 0.7423, 0.857], ["O", "2i", 0.4785, 0.2624, 0.8449], ["O", "2i", 0.4905, 0.758, 0.6301]], "relaxed_in": "r²SCAN+U (U = 3 eV on W)", "starting_structure": "a calculated one from the Alexandria database"}, "values": {"refractive_index_at_long_wavelengths": 2.24, "electronic_permittivity": 5.0, "refractive_index_at_589_nm": 2.48, "refractive_index_at_589_nm_by_polarisation": {"at 13° from b": 2.07, "at 31° from c": 2.35, "at 31° from a": 2.94}, "birefringence_at_long_wavelengths": 0.522, "birefringence_at_589_nm": 0.868, "abbe_number": null, "onset_of_direct_absorption_at_1_per_μm_eV": 2.12, "onset_above_band_gap_eV": 0.12, "onset_of_direct_absorption_at_10_per_μm_eV": 2.99, "direct_absorption_at_589_nm_per_μm": 0, "efficiency_of_an_ideal_solar_cell_0.5_μm_thick_by_direct_absorption_percent": 16.3}, "ground_state": {"method": "r²SCAN+U", "program": "dft", "energy_above_hull_meV_per_atom": 51, "magnetic_order": "none"}, "notes_on_the_results": {"notes": ["Every transition is moved up by 0.31 eV, which makes the least direct gap 2.11 eV, as in HSE06. The band gap in HSE06 is 2.00 eV, and without phonons nothing is absorbed between the two.", "The transition across r²SCAN+U's least direct gap, at a point near k = (0.02, 0.11, 0.06), is weak: its Kane energy 2|p|²/m is 0.05 eV, as a mean over polarisations. The first transition at that point whose mean Kane energy is 1 eV or more lies 1.40 eV higher.", "Some polarisation reaches 1 per μm at 2.11 eV, and at 3.05 eV all of them do, a spread of 0.94 eV. The first polarisation lies at 35° from a and the last at 43° from c, 53° apart.", "Up to 9 eV, the mean ε₂, smoothed by 0.1 eV, has peaks of 0.41 at 2.3 eV, 6.6 at 3.5 eV and 5.0 at 6.3 eV.", "The mean index rises by 0.1211 from 656 to 486 nm, for an Abbe number of 12.2, which doesn't count, since the crystal absorbs at or near those wavelengths.", "Sunlight (AM1.5G) offers 14.6 mA/cm² above the band gap of 2.00 eV, of which a film 500 nm thick on a mirror, with no reflection at its front, absorbs 10.5 by direct transitions. With only the radiative loss of a perfect absorber with that gap, a film's efficiency would be 16.3%.", "The remaining notes are on the crystal's structure and ground state.", "The crystal's relaxation began in space group P2/c with 16 atoms in the primitive cell, and didn't keep that symmetry.", "The lowest calculated mixture of competing phases rests on the fitted energy of W, with which that metal's compounds are usually off by 0.1 eV for each of its atoms, and seldom by over 0.3. Alloys and other metal-rich compounds of W are left out in r²SCAN+U, and one of them might lower the mixture."]}, "run_times": {"this_property": ["HSE06 single point with band energies (16 atoms, 64 k-points, bands at 2 k-points): 27 s on 16 vCPUs (Intel Xeon).", "r²SCAN+U single point with independent-particle optics (16 atoms, 280 k-points, 140-point k-mesh for the optics, 95 bands, k·p interpolation between the k-points): 25 s on 16 vCPUs (Intel Xeon).", "r²SCAN+U single point with independent-particle optics (16 atoms, 280 k-points, 1 k-point for the optics, 31 empty bands): 18 s on 16 vCPUs (Intel Xeon).", "Together these used 19 vCPU-minutes."]}}